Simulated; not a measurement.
{"formula": "AuGe12Si16P3", "space_group": "P1", "property": "band gap under pressure", "method": {"name": "r²SCAN, from cells of slightly less and more volume with the shape and atoms relaxed, at 0 K", "program": "dft", "known_error": "In our tests of r²SCAN on nine mostly stiff crystals without moments, the gap's dE/d ln V was on average 1.0 eV from the measured one and its dE/dP 7 meV per GPa, though a soft crystal's error per GPa can be many times that."}, "notes": ["The slopes leave out spin–orbit coupling, which can change them.", "The remaining notes are on the crystal's structure and ground state.", "In an intermetallic compound, boride, carbide or silicide of a transition metal, the gap in r²SCAN can be too wide as well as too narrow."], "caution": "Some of these results are doubtful; see the notes after them.", "values": {"gap_slope_with_pressure_meV_per_GPa": 6.6, "gap_slope_with_log_volume_eV": -0.56, "least_direct_gap_slope_with_log_volume_eV": -2.4, "hydrostatic_bulk_modulus_GPa": 85.3}, "structure": {"cell": {"a": 6.746, "b": 10.312, "c": 10.318, "alpha": 81.79, "beta": 83.81, "gamma": 71.05}, "sites": [["Au", "1a", 0.0025, 0.0001, -0.0016], ["Ge", "1a", 0.3565, 0.8027, 0.343], ["Ge", "1a", 0.359, 0.6727, 0.7195], ["Ge", "1a", 0.3691, 0.29, 0.8486], ["Ge", "1a", 0.4895, 0.1846, 0.4176], ["Ge", "1a", 0.4971, 0.5624, 0.2954], ["Ge", "1a", 0.5029, 0.0498, 0.7939], ["Ge", "1a", 0.8637, 0.3545, 0.6553], ["Ge", "1a", 0.8649, 0.6155, 0.9112], ["Ge", "1a", 0.8811, 0.9842, 0.7858], ["Ge", "1a", 0.9808, 0.3756, 0.8658], ["Ge", "1a", 0.9876, 0.1196, 0.5964], ["Ge", "1a", 0.9906, 0.5025, 0.4829], ["Si", "1a", 0.361, 0.5525, 0.0918], ["Si", "1a", 0.3615, 0.0432, 0.5917], ["Si", "1a", 0.365, 0.1708, 0.2078], ["Si", "1a", 0.3664, 0.4212, 0.468], ["Si", "1a", 0.4885, 0.4334, 0.6723], ["Si", "1a", 0.4943, 0.8134, 0.5468], ["Si", "1a", 0.5002, 0.3178, 0.0473], ["Si", "1a", 0.5056, 0.9322, 0.1678], ["Si", "1a", 0.8647, 0.7353, 0.5346], ["Si", "1a", 0.8667, 0.1077, 0.3917], ["Si", "1a", 0.8702, 0.8585, 0.1607], ["Si", "1a", 0.8753, 0.479, 0.2786], ["Si", "1a", 0.9797, 0.8725, 0.3621], ["Si", "1a", 0.9799, 0.7556, 0.7336], ["Si", "1a", 0.9869, 0.6295, 0.1172], ["Si", "1a", 0.9895, 0.2511, 0.2258], ["P", "1a", 0.374, 0.9175, 0.9732], ["P", "1a", 0.4883, 0.6941, 0.9272], ["P", "1a", 0.8609, 0.2372, 0.0348]], "relaxed_in": "r²SCAN", "starting_structure": "a calculated one from the Open Quantum Materials Database"}, "ground_state": {"method": "r²SCAN", "program": "dft", "energy_above_hull_meV_per_atom": 72, "band_gap_eV": 0.13, "band_gap_with_spin_orbit_eV": 0.11, "magnetic_order": "none"}, "notes_on_the_results": {"notes": ["With 1% less and more volume (steps of 0.01 in ln V), and the shape and atoms relaxed, the pressure changes by +0.87 and −0.83 GPa, which is a bulk modulus of 85.3 GPa. Each 1% of volume changes a by 0.33%, b by 0.33% and c by 0.34%, and the angles too.", "The r²SCAN gap changes by +5 meV when squeezed and by −6 meV when stretched, so dE/d ln V is −0.56 eV and dE/dP is 6.6 meV per GPa.", "The least direct gap changes by +23 meV when squeezed and by −25 meV when stretched, so its dE/d ln V is −2.40 eV and its dE/dP is 28.1 meV per GPa.", "A slope of under 1 eV in the volume is within the method's error, so even its sign is unsure.", "The remaining notes are on the crystal's structure and ground state.", "The ground state's band edges weren't searched for again with spin–orbit coupling, so its gap with that may be too wide."]}, "run_times": {"this_property": ["r²SCAN relaxation in a fixed cell, 9 runs (32 atoms, 72 k-points): from 91 s (1 step) to 5.3 min (5 steps) on 16 vCPUs (Intel Xeon), summing to 28 min.", "r²SCAN single point with band energies, 3 runs (32 atoms, 40 k-points, bands at 129 k-points): 2.1 to 2.5 min each on 16 vCPUs (Intel Xeon), summing to 6.8 min.", "Together these used 9.4 vCPU-hours."]}}